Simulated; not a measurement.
{"title": "Diffusion of H through AuAl₂, as an interstitial", "series": ["H in intermetallic compounds, between the sites", "Light impurities in AuAl₂, between the sites"], "method": "Plane-wave PAW DFT in VASP 6.6.1, in a neutral periodic cell of the ideal crystal, of fixed size, with no spin–orbit coupling. The supercells have no spin, though PBEsol tested the guest's main structures for a moment. The learned potentials PET-MAD-S 1.6 and PET-OMat-S 1.0 proposed structures and shaped the optimiser's steps, and give none of the values. r²SCAN relaxed them with quicker settings: a coarse 2×2×2 k-mesh, a smearing of 0.2 eV, a cutoff of 400 eV, and softer PAW datasets, some with fewer semicore shells. Those also gave the guest's force constants, by central differences with the host held still. Its final energies are single points at 500 eV, with the recommended or harder datasets, on a 5×5×5 mesh in the coarse mesh's density (Harris's energy), extrapolated from a smearing of 0.1 eV to none. For those each structure was given any symmetry that it had within 0.1 Å, and stretched to those datasets' lattice, which was relaxed at 800 eV. r²SCAN+rVV10, PBEsol and RPBE gave single points at those structures on the coarse mesh, stretched to each one's own lattice (for r²SCAN+rVV10 only to first order, by the pressure), and take r²SCAN's correction for the mesh and its force constants. Each relaxed its own gases and elements.", "search": "Between them the potentials found 11 forms and tried 105 paths. r²SCAN's runs on those that could matter numbered 11 for single points, 2 for relaxations and 5 for searches for saddles. Each new saddle that converged was followed down to its ends. Twenty random cases were searched again, harder and from another seed but with the same potentials. They gave no path that was over 0.02 eV (1%) lower. The guest may push out a host atom that stays near, but the crystal has no other defect. In a real film, grain boundaries are often much faster than the lattice.", "definitions": "A migration barrier is the highest saddle of the lowest path found on which the guest can travel without end in those directions, over its lowest form. Directions are on the conventional cell's three axes. The diffusivity is a lone interstitial's, from harmonic transition-state theory for each hop found, summed over the crystal's network of them. It counts only the guest's own vibrations, and leaves out the host's, tunnelling, recrossing, expansion, melting and changes of phase. The theory fails where a barrier is under a few kT, and an error of 0.1 eV is 0.75 decades at 400 °C. The activation energy and D₀ are those of the tangent to ln D against 1/kT. The permeability is the interstitials' steady flux times a film's thickness, with 1 bar of each named gas on one side and no guest on the other. It assumes a dilute solution, surfaces in equilibrium with the gases, and that no compound of the guest forms, so under a reactive gas it's only a coefficient, to be scaled down to the guest's real activity. A relaxation volume is the defect's swelling of the crystal at a fixed shape: the rise in the cell's pressure times its volume, over the bulk modulus for an even scaling of the perfect crystal. A free crystal's can differ much where the crystal is anisotropic or its atoms shift under pressure, and a small one even in sign. The strain energy is roughly what the even swelling would release, and hasn't been taken off.", "known_errors": "The main method was set against measurements of hydrogen in compounds: 1 of its activation energies was off by 22% (0.10 eV too high). That had too few cases for a verdict. Any other quantity here is unchecked. In tests, a still finer mesh moved barriers by up to 0.04 eV (3%) in eight cases, harder datasets at 600 eV by up to 0.01 eV (1%) in six, and a self-consistent density by as much in five. The fine mesh's own correction can be 0.2 eV (about 10%), so the path that the coarse one chose may not be quite the lowest. The cell's size wasn't tested. Relaxation volumes come from the coarse mesh, and were up to 12% off for five interstitials, and probably about 20% for copper's vacancy, though one doubtful test gave 50%. A hop that seemed to lie well under the highest had only one single point, which can miss its top.", "doubts": ["Some of these results are doubtful; see the notes after them."], "host": {"name": "AuAl₂", "structure": "fluorite", "space_group": "Fm-3m (225)", "r²SCAN lattice constants, Å": [6.005, 6.005, 6.005], "r²SCAN bulk modulus, under a uniform stretch with no relaxation, GPa": 119, "supercell": "96 sites, about 12 Å or more from their images", "formation energy, eV per atom": {"r²SCAN": -0.49, "r²SCAN+rVV10": -0.47, "PBEsol": -0.46, "RPBE": -0.42}, "r²SCAN mean Bader charges, e": {"Au": -3.61, "Al": 1.81}}, "traps": "In r²SCAN, the Al vacancy binds this guest by 0.72 eV. In r²SCAN, the Au vacancy binds this guest by 0.91 eV. Such traps lower the effective diffusivity, but not the steady permeation by interstitials.", "values": {"migration barrier in all three dimensions, eV": {"static": {"r²SCAN": 0.1, "r²SCAN+rVV10": 0.1, "PBEsol": 0.1, "RPBE": 0.09}, "with zero-point energies": {"r²SCAN": 0.04, "r²SCAN+rVV10": 0.04, "PBEsol": 0.05, "RPBE": 0.04}}, "agreement": "r²SCAN, r²SCAN+rVV10, PBEsol and RPBE put the lowest static barrier from 0.09 to 0.10 eV, a spread of 10% of r²SCAN's value.", "diffusivity": {"log₁₀ D, with D in m²/s": {"100 °C": {"r²SCAN": -8.1, "r²SCAN+rVV10": -8.1, "PBEsol": -8.0, "RPBE": -8.0}, "400 °C": {"r²SCAN": -7.9, "r²SCAN+rVV10": -7.9, "PBEsol": -7.8, "RPBE": -7.8}, "800 °C": {"r²SCAN": -7.8, "r²SCAN+rVV10": -7.8, "PBEsol": -7.8, "RPBE": -7.8}}, "activation energy at 400 °C, eV": {"r²SCAN": 0.03, "r²SCAN+rVV10": 0.03, "PBEsol": 0.02, "RPBE": 0.03}, "log₁₀ D₀ at 400 °C, with D₀ in m²/s": {"r²SCAN": -7.6, "r²SCAN+rVV10": -7.6, "PBEsol": -7.6, "RPBE": -7.6}}, "r²SCAN's diffusivity of deuterium over that of H": {"100 °C": 0.62, "400 °C": 0.69, "800 °C": 0.7}, "log₁₀ of the permeability, in atoms m⁻¹ s⁻¹": {"under H₂": {"100 °C": {"r²SCAN": 4.6, "r²SCAN+rVV10": 4.9, "PBEsol": 5.8, "RPBE": 2.5}, "400 °C": {"r²SCAN": 11.0, "r²SCAN+rVV10": 11.2, "PBEsol": 11.7, "RPBE": 9.8}, "800 °C": {"r²SCAN": 14.0, "r²SCAN+rVV10": 14.1, "PBEsol": 14.4, "RPBE": 13.2}}}}, "the lowest form, in r²SCAN": {"form": "The guest lies 1.62 Å from the nearest site, which is one of Al.", "guest's nearest atoms' distances, Å": {"Au": [1.77], "Al": [1.8, 1.8]}, "guest's Bader charge, e": -0.61, "guest's Bader volume, Å³": 6.6, "quanta of the guest's vibrations, meV": [50, 155, 155], "relaxation volume, Å³": 3.8, "strain energy of the fixed cell, eV": 0.0, "atoms around the guest (x y z from it, Å)": "Au -0.97 0.00 -1.48; Al 0.70 1.66 0.14; Al 0.70 -1.66 0.14; Au 2.14 0.00 1.59; Al -2.45 1.53 0.06; Al -2.45 -1.53 0.06; Al 0.60 1.51 -2.96; Al 0.60 -1.51 -2.96; Al 0.60 1.50 3.07; Al 0.60 -1.50 3.07"}, "the highest saddle for travel in all three dimensions, in r²SCAN": {"on a hop in which": "the guest moves 0.84 Å", "form": "The guest lies 1.5 Å from the nearest site, which is one of Al.", "guest's nearest atoms' distances, Å": {"Al": [1.74, 1.74], "Au": [2.12, 2.12]}, "guest's Bader charge, e": -0.61, "guest's Bader volume, Å³": 6.5, "quanta of the guest's vibrations across the path, meV": [42, 206], "relaxation volume, Å³": 3.4, "strain energy of the fixed cell, eV": 0.0, "atoms around the guest (x y z from it, Å)": "Al 0.07 -0.07 -1.74; Al 0.07 -0.07 1.74; Au -1.43 -1.56 0.00; Au 1.56 1.43 0.00; Al -2.95 -0.05 -1.51; Al 0.05 2.95 -1.51; Al -2.95 -0.05 1.51; Al 0.05 2.95 1.51; Al 3.08 -0.08 -1.51; Al 0.08 -3.08 -1.51; Al 3.08 -0.08 1.51; Al 0.08 -3.08 1.51"}, "path": {"about": "These hops can be repeated without end, with any steps between forms that differ by under 0.35 Å, which are taken to have no barrier and aren't listed. Energies here are r²SCAN's with the quicker settings, which can be 0.1 eV or more off, over form A, which is the lowest. A form with no energy wasn't fully relaxed in DFT, and its shape may be a learned potential's.", "forms": {"A": {"energy, eV": 0.0, "form": "The guest lies 1.62 Å from the nearest site, which is one of Al.", "guest's nearest atoms' distances, Å": {"Au": [1.77], "Al": [1.8, 1.8]}}, "B": {"energy, eV": 0.0, "form": "The guest lies 1.56 Å from the nearest site, which is one of Al.", "guest's nearest atoms' distances, Å": {"Au": [1.77], "Al": [1.78, 1.78]}}}, "hops": [{"from": "A", "to": "B", "in which": "the guest moves 0.39 Å", "top, eV": 0.0}, {"from": "B", "to": "B", "in which": "the guest moves 0.84 Å", "top, eV": 0.09}, {"from": "B", "to": "A", "in which": "the guest moves 0.39 Å", "top, eV": 0.0}, {"from": "A", "to": "A", "in which": "the guest moves 1.28 Å", "top, eV": 0.08}]}, "notes_on_the_results": {"doubts": ["With zero-point energies the barrier is under 2 kT at 400 °C, so the diffusivities are only rough."]}, "run_times": ["a perfect crystal, relaxed in r²SCAN in VASP, 4 runs (1 to 3 atoms): 50 to 234 s each on 32 vCPUs (AMD EPYC, Intel Xeon).", "a perfect crystal, relaxed in PBEsol in VASP, 3 runs (1 to 3 atoms): 27 to 57 s each on 32 vCPUs (AMD EPYC).", "a perfect crystal, relaxed in RPBE in VASP, 3 runs (1 to 3 atoms): 27 to 71 s each on 32 vCPUs (AMD EPYC).", "a perfect crystal, relaxed in r²SCAN+rVV10 in VASP, 3 runs (1 to 3 atoms): 52 to 129 s each on 32 vCPUs (AMD EPYC).", "a reference gas, relaxed in r²SCAN in VASP, with its vibrations (2 atoms): 197 s on 16 vCPUs (AMD EPYC).", "a reference gas, relaxed in PBEsol in VASP, with its vibrations (2 atoms): 195 s on 16 vCPUs (AMD EPYC).", "a reference gas, relaxed in RPBE in VASP, with its vibrations (2 atoms): 90 s on 16 vCPUs (AMD EPYC).", "a reference gas, relaxed in r²SCAN+rVV10 in VASP, with its vibrations (2 atoms): 550 s on 16 vCPUs (AMD EPYC).", "single points in r²SCAN and r²SCAN+rVV10 in VASP, with Bader charges by critic2, and r²SCAN's levels on the fine mesh, 6 runs (96 to 97 atoms): 1,192 to 2,417 s each on 32 vCPUs (AMD EPYC).", "a PBEsol single point in VASP, on the coarse mesh, 6 runs (96 to 97 atoms): 218 to 357 s each on 16 vCPUs (AMD EPYC, Intel Xeon).", "a RPBE single point in VASP, on the coarse mesh, 6 runs (96 to 97 atoms): 220 to 338 s each on 16 vCPUs (AMD EPYC, Intel Xeon).", "a search for forms and paths with the learned potential PET-MAD-S 1.6, which only proposes structures (97 atoms): 603 s on 8 vCPUs (AMD EPYC).", "a search for forms and paths with the learned potential PET-OMat-S 1.0, which only proposes structures (97 atoms): 809 s on 8 vCPUs (AMD EPYC).", "the choice of the next runs, with any further paths from the learned potential PET-MAD-S 1.6, 5 runs: 2 s each on 4 vCPUs (AMD EPYC).", "a r²SCAN single point in VASP, to screen a proposed structure, 11 runs (97 atoms): 240 to 422 s each on 16 vCPUs (AMD EPYC, Intel Xeon).", "a r²SCAN relaxation in VASP, with the guest's force constants, 2 runs (97 atoms): 910 to 1,145 s each on 32 vCPUs (AMD EPYC).", "a r²SCAN search for a saddle in VASP, with the guest's force constants and a descent to its ends, 4 runs (97 atoms): 536 to 2,173 s each on 32 vCPUs (AMD EPYC).", "a r²SCAN search for a saddle in VASP, from an elastic band, with the guest's force constants and a descent to its ends (97 atoms): 1,628 s on 32 vCPUs (AMD EPYC).", "PBEsol single points in VASP, with and without spin, 2 runs (97 atoms): 529 to 535 s each on 16 vCPUs (AMD EPYC, Intel Xeon)."]}